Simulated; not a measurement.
{"formula": "BaTe4O9", "space_group": "C2/c", "property": "point defect", "of": {"defect": "Te on Ba's site"}, "method": {"name": "r²SCAN supercell at one k-point, searched from several starting structures in PBEsol, corrected for its size, and set against HSE06's band edges", "program": "VASP 6.6.1, with our DFT code for the band edges and the permittivity, and pydefect 0.10.1 for the correction"}, "notes": ["Charges from +4 to −4 were calculated, in a supercell of 112 atoms whose images lie 9.1 Å apart. There, at one mean-value k-point, away from Γ, VASP relaxed 35 defect structures with PBEsol, and then, with r²SCAN, the best at each charge that the defect held. A relaxation stops, often at its first step in the second functional, once it is predicted to gain under 4 meV more in the first or 8 meV in the second, and that gain is counted. One that runs out of steps may have up to 50 meV left. The size correction (after Kumagai and Oba) uses a static permittivity of 10 to 32 by axis.", "The band edges are HSE06's, by our DFT code, 4.3 eV apart. Aligned by the mean electrostatic potential, HSE06's valence-band top lies 0.51 eV below r²SCAN's, and its conduction-band bottom 0.27 eV above r²SCAN's, whose gap is 3.52 eV with the supercell's settings. These values leave out spin–orbit coupling, which narrows the ground state's gap by 0.07 eV. Unless it is said below, a deep level stays put while those edges move, so its depth changes by that edge's shift.", "Only the nearest neighbours are listed, so longer bonds may be left out.", "The remaining notes are on the crystal's structure and ground state.", "The gap in r²SCAN is typically 20 to 30% too narrow, by our tests."], "caution": "Some of these results are doubtful; see the notes after them.", "structure": {"cell": {"a": 19.693, "b": 4.55, "c": 23.294, "beta": 113.13}, "sites": [["Ba", "8f", 0.2089, 0.2174, 0.1596], ["Te", "8f", 0.0398, 0.323, 0.6528], ["Te", "8f", 0.0831, 0.348, 0.5086], ["Te", "8f", 0.1129, 0.1727, 0.2813], ["Te", "8f", 0.197, 0.0159, 0.4498], ["O", "8f", 0.0064, 0.4975, 0.0566], ["O", "8f", 0.0602, 0.2833, 0.1822], ["O", "8f", 0.0906, 0.2145, 0.746], ["O", "8f", 0.1128, 0.2611, 0.4349], ["O", "8f", 0.1261, 0.2633, 0.6412], ["O", "8f", 0.1361, 0.311, 0.0321], ["O", "8f", 0.1672, 0.0651, 0.8607], ["O", "8f", 0.203, 0.2355, 0.2763], ["O", "8f", 0.2383, 0.1782, 0.551]], "relaxed_in": "r²SCAN", "starting_structure": "a measured one from the Crystallography Open Database"}, "values": {"stable_charges": null, "transition_levels": null, "formation_energy_with_fermi_level_at_valence_band_top_eV": null, "formation_energy_with_fermi_level_in_mid_gap_eV": null}, "ground_state": {"method": "r²SCAN", "program": "our DFT code", "energy_above_hull_meV_per_atom": 0, "magnetic_order": "none"}, "notes_on_the_results": {"notes": ["The defect's levels aren't settled, since at a charge of −4 a run didn't finish or didn't settle, and at a charge of +4 the whole cell rearranged. Started from the same rearrangement, the perfect supercell gains nothing that matters in PBEsol, so the rearrangement is the defect's own, and reaches too far for this cell.", "The study goes on without counting those runs of the defect, so none of the numbers below is settled. As the Fermi level rises through the gap, the defect's charge goes from +4 to +2, then 0, then −2, then −3, then −4. (+4/+2) lies 0.58 eV above the valence-band top and 3.72 eV below the conduction-band bottom. It takes more than one electron at once (negative U), and there the charge +3 lies 0.22 eV higher. (+2/0) lies 1.89 eV above the valence-band top and 2.41 eV below the conduction-band bottom. It takes more than one electron at once, but there the charge +1 lies 0.09 eV higher, so near that a negative U isn't shown. (0/−2) lies 2.58 eV above the valence-band top and 1.72 eV below the conduction-band bottom. It takes more than one electron at once (negative U), and there the charge −1 lies 0.29 eV higher. (−2/−3) lies 3.09 eV above the valence-band top and 1.21 eV below the conduction-band bottom. (−3/−4) lies 3.14 eV above the valence-band top and 1.16 eV below the conduction-band bottom.", "At a charge of +4, it has 6 O at 1.93 to 3.35 Å, where Ba had 8 O at 2.66 to 3.19 Å (of which 2 O are now 3.12 to 4.34 Å away), and lies 0.5 Å off the site, and 2 O atoms have moved 1.0 to 1.3 Å off their sites. At a charge of +2, it has 5 O at 1.94 to 2.23 Å, where Ba had 8 O at 2.66 to 3.19 Å (of which 3 O are now 3.08 to 3.48 Å away), and lies 0.5 Å off the site, and 3 O atoms have moved 0.7 to 0.9 Å towards the defect's site. At a charge of 0, it has 4 O at 2.07 to 2.72 Å, where Ba had 8 O at 2.66 to 3.19 Å (of which 4 O are now 3.45 to 3.75 Å away), and lies 0.6 Å off the site. At a charge of −2, it has 1 O at 2.07 Å, where Ba had 8 O at 2.66 to 3.19 Å (of which 7 O are now 3.04 to 4.43 Å away), and lies 1.2 Å off the site, and 4 O atoms have moved 0.6 to 0.8 Å away from the defect's site. At a charge of −3, with one unpaired electron and 72% of the atoms' spin on one Te, it has 2 Te at 2.85 to 3.27 Å and 6 O at 2.96 to 3.41 Å, where Ba had 8 O at 2.66 to 3.19 Å (of which 4 O are now 3.56 to 4.00 Å away), and lies 0.9 Å off the site, and 2 O atoms have moved 0.9 to 1.1 Å away from the defect's site.", "Formation energy, not settled: 2.12 eV with the Fermi level in mid-gap (−2.82 eV at the valence-band top and −3.70 eV at the conduction-band bottom), under the conditions of growth that favour the defect most, with chemical potentials, counted from the elements at 0 K, of 0.00 eV for Te and −6.09 eV for Ba, in equilibrium with elemental Te and solid TeO₂ from the Materials Project. Under the conditions that favour it least, it costs 0.51 eV more. Where the energy is below zero, the defect would form until it had moved the Fermi level.", "At a charge of −2 the defect can capture a hole from the valence-band top, which frees 2.29 eV. Its luminescence isn't settled, since its levels aren't, so these numbers are only for information. The atoms then move, by 8.5 amu^½ Å in mass-weighted distance, and give 0.97 eV to phonons, so the emission peaks at 1.32 eV. Of that relaxation, 0.18 eV is the correction for the cell's size, mostly for the ions' polarisation beyond it. The motion and its forces are only those within the cell. By the forces that set off that motion, the phonons' mean energy is 42 meV, and so the Huang–Rhys factor is 23. That makes the band 0.48 eV wide at half its height in the cold, and 0.58 eV at 300 K. The two states' parabolas cross 0.45 eV up, which is the classical barrier to capture without light. Any error in HSE06's gap passes into these energies. This capture is at the level (−1/−2), 2.29 eV above the valence-band top and 2.01 eV below the conduction-band bottom. That isn't among the levels above, since the state at a charge of −1 misses being stable by 0.29 eV where it comes nearest. In that state, with one unpaired electron and 70% of the atoms' spin on one Te, it has 2 O at 2.10 to 2.48 Å, where Ba had 8 O at 2.66 to 3.19 Å (of which 6 O are now 3.26 to 4.52 Å away), and lies 1.3 Å off the site.", "At a charge of +4 and −4 at least one starting structure didn't settle, or rearranged the whole cell, and is left out. Not every starting structure settled in the search for a distortion that traps an electron at a charge of +4, so a lower state at a charge of +3 may have been missed.", "These further numbers aren't settled. Another state at a charge of +4 isn't counted, since the whole cell rearranged. If it is counted, then by r²SCAN's own states, at +4, +3, +2, +1, 0, −1, −2, −3 and −4, (+4/+2) lies 0.70 eV above the valence-band top. At a charge of +3 the search for a trapped electron found one that is bound by 3.48 eV, but its level reached the gap's other edge, where this method can't follow it. The distortion that traps the electron costs 0.61 eV, so that its light would peak at 0.21 eV."], "on_the_method": {"known_error": "This sort of defect wasn't checked systematically, but donors' levels deeper than 0.1 eV were 0.4 eV from measured ones on average, and anion vacancies' 0.6 eV; formation energies were 0.5 eV off for Schottky and Frenkel pairs, nearly all in halides, and a like calculation of neutral oxygen vacancies was 0.8 eV off."}}, "run_times": {"this_property": ["Our DFT code, HSE06 single point with band energies (56 atoms, 12 k-points, bands at 3 k-points): 13 min on 32 vCPUs (AMD EPYC).", "Our DFT code, r²SCAN single point with band energies (56 atoms, 40 k-points, bands at 4 k-points): 27 s on 16 vCPUs (AMD EPYC).", "Our DFT code, r²SCAN DFPT Γ-point phonons, permittivity and Born charges with their ground state (56 atoms, 12 k-points, further k-points of its own for the field's response): 5.2 min on 16 vCPUs (AMD EPYC).", "pydefect, finite-size charge corrections, 48 runs: 2 to 5 s each on 4 vCPUs (Intel Xeon), summing to 2.1 min.", "Its runs, timed or not, include those on the perfect crystal, and any on an element, but not those behind its hull of competing phases."]}}